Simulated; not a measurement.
{"material": "AuZn on CdS(0001)", "family": "metallic compounds on III–V and II–VI semiconductors", "design": {"semiconductor": "CdS", "face": "(0001)", "contact": "AuZn"}, "name": "AuZn on CdS(0001)", "semiconductor": "CdS", "semiconductor_face": "(0001)", "contact": "AuZn", "contact_structure": "relaxed from COD 1510322", "contact_space_group": "Pm-3m", "spin": "none, so any magnetic order is left out", "terminating_element": null, "segregated_element": null, "method": "Periodic cells of alternating semiconductor and contact, each with two interfaces and its own orientation of the contact, which takes the strain. The learned potential PET-MAD chose each cell's endings and arrangement. Our DFT code then relaxed all but the semiconductor's middle in r²SCAN (PAW, 480 eV). A barrier joins r²SCAN's Fermi level to the bulk's HSE06 band edges through the electrostatic potential in that middle, with spin–orbit coupling in the valence edge. It is the named face's, and the interface energy is the mean of that face's and the opposite one's. The interface energy is against the bulk semiconductor and the strained contact, whose strain energy is the learned potential's, at the chemical potentials given, and against the pure element for any added atoms. A relaxation has settled once its forces are under 0.12 eV/Å and the next step promises under 0.03 eV, or once they are under 0.35 eV/Å and two steps have gained under 0.03 eV.", "check_against_measurements": {"summary": "This method failed its comparison with measurements on such contacts. Against 47 published barriers of cleanly laid contacts on III–V crystals, nearly all pure metals and two on an antimony-covered face, it was 0.30 eV off (root mean square), and 0.19 eV too low on average. The difference between two contacts on one crystal was 0.22 eV off, which is worse than the 0.17 eV of predicting none, though the difference between two semiconductors under one metal did beat that. These compounds, the ordered alloys and interface energies are unchecked. So these values are this method's, and aren't known to be a real contact's.", "properties": {}}, "notes": ["a negative interface energy may mean that the two crystals gain by reacting, or may come from a free chemical potential's being put in the middle of its range. The barrier is that of the arrangements found, and another search could give a different one", "on this polar face the barrier is rough, as the potential's slope in the semiconductor's middle is followed in a straight line to the face", "every interface is clean and at 0 K; the search lets the outer 3 to 4 Å of each crystal mix, which for a reactive metal can take up most or all of the contact, as that may be only 11 Å thick", "the search is short and can miss the lowest arrangement, and the barriers have no image lowering or band bending", "the k-mesh is shifted to leave out the zone's centre, so states at a band's very edge aren't sampled; a negative barrier means that the Fermi level lies in the band, and its size is rough", "VASP supplied the band edges' small steps from the k-mesh to the true extrema, and the spin–orbit shift", "the search could add or remove outer atoms, so the element that meets the contact needn't be the one that usually ends this face", "the comparison with measurements above has no II–VI crystal; in a separate one, electron barriers on ZnS, ZnTe and CdTe were nearly 0.4 eV too low"], "caution": "Some of these results are doubtful; see the notes after them.", "electron_barrier_eV": 0.26, "hole_barrier_eV": 1.91, "hse06_band_gap_eV": 2.16, "interface_energy_J_per_m2": 0.2, "values_are": "means over the cells", "cells_without_a_result": 0, "barrier_standard_error_eV": 0.07, "barrier_standard_error_is": "from the 0.14 eV by which such a contact's cells usually scatter", "chemical_potentials_against_the_elements_eV": {"Cd": -0.81, "S": -0.81, "Au": -0.22, "Zn": -0.22}, "cells": [{"contact_face": "(100)", "contact_strains_percent": [3.2, -6.3], "area_angstrom2": 105.4, "formula": "Au44Cd49S56Zn50", "electron_barrier_eV": 0.28, "hole_barrier_eV": 1.89, "interface_energy_J_per_m2": 0.28, "rough_electron_barrier_at_the_opposite_face_eV": 0.11, "k_mesh": [4, 2, 1], "largest_force_eV_per_angstrom": 0.071, "relaxation_settled": true, "thickest_mixed_layer_angstrom": 0.0, "contact_atoms": 94, "contact_atoms_over_3.6_angstrom_from_the_semiconductors": 70, "structure_from_the_learned_potential": {"lattice_angstrom": [[0.0, 7.223, 0.0], [-14.596, -3.612, 0.0], [-2.341, -0.856, 40.285]], "species": ["Zn", "Zn", "Zn", "Zn", "Zn", "Zn", "Zn", "Zn", "Zn", "Zn", "Zn", "Au", "Au", "Au", "Au", "Au", "Au", "Au", "Au", "Au", "Au", "Au", "Zn", "Zn", "Zn", "Zn", "Zn", "Zn", "Zn", "S", "S", "S", "S", "S", "S", "S", "Cd", "Cd", "Cd", "Cd", "Cd", "Cd", "Cd", "S", "S", "S", "S", "S", "S", "S", "Cd", "Cd", "Cd", "Cd", "Cd", "Cd", "Cd", "S", "S", "S", "S", "S", "S", "S", "Cd", "Cd", "Cd", "Cd", "Cd", "Cd", "Cd", "S", "S", "S", "S", "S", "S", "S", "Cd", "Cd", "Cd", "Cd", "Cd", "Cd", "Cd", "S", "S", "S", "S", "S", "S", "S", "Cd", "Cd", "Cd", "Cd", "Cd", "Cd", "Cd", "S", "S", "S", "S", "S", "S", "S", "Cd", "Cd", "Cd", "Cd", "Cd", "Cd", "Cd", "S", "S", "S", "S", "S", "S", "S", "Cd", "Cd", "Cd", "Cd", "Cd", "Cd", "Cd", "S", "S", "S", "S", "S", "S", "S", "Zn", "Zn", "Zn", "Zn", "Zn", "Zn", "Zn", "Zn", "Zn", "Zn", "Au", "Au", "Au", "Au", "Au", "Au", "Au", "Au", "Au", "Au", "Au", "Zn", "Zn", "Zn", "Zn", "Zn", "Zn", "Zn", "Zn", "Zn", "Zn", "Zn", "Au", "Au", "Au", "Au", "Au", "Au", "Au", "Au", "Au", "Au", "Au", "Zn", "Zn", "Zn", "Zn", "Zn", "Zn", "Zn", "Zn", "Zn", "Zn", "Zn", "Au", "Au", "Au", "Au", "Au", "Au", "Au", "Au", "Au", "Au", "Au"], "cartesian_positions_angstrom": [[-2.224, 1.02, -17.769], [-6.291, 2.473, -17.82], [-10.43, 3.846, -17.754], [-3.679, 3.689, -17.76], [-8.962, 1.159, -17.663], [-7.751, 5.176, -17.494], [-1.067, 5.018, -17.508], [-4.842, -0.449, -17.436], [-12.836, 2.598, -17.5], [-14.425, -1.288, -17.479], [-11.737, -0.113, -17.426], [-0.33, 0.003, -16.041], [-12.292, -2.307, -15.996], [-13.753, 0.736, -15.723], [-1.902, 3.064, -15.832], [-10.75, 1.722, -15.795], [-4.07, 5.077, -15.556], [-6.61, 3.798, -15.552], [-8.418, -0.35, -15.576], [-5.99, 1.063, -15.606], [-9.46, 4.3, -15.441], [-3.15, 0.469, -15.451], [-8.346, 2.059, -14.64], [-10.833, -0.683, -14.645], [-1.624, 5.472, -14.659], [-4.26, 2.7, -14.604], [-12.802, 2.847, -14.509], [-14.368, -1.529, -14.522], [-6.207, -1.176, -14.401], [-8.372, 2.415, -12.302], [-10.493, -1.097, -12.334], [-2.01, 5.944, -12.355], [-4.174, 2.403, -12.273], [-12.539, 2.473, -12.245], [0.003, 2.365, -12.238], [-6.278, -1.205, -12.109], [-10.433, 3.699, -11.486], [-4.091, -0.034, -11.482], [-12.559, 0.047, -11.39], [-6.275, 3.554, -11.384], [-8.41, 0.041, -11.375], [-2.094, 3.583, -11.396], [-0.039, 7.202, -11.321], [-10.425, 3.641, -8.938], [-4.155, -0.009, -8.933], [-12.52, 0.027, -8.871], [-6.26, 3.602, -8.86], [-8.349, 0.01, -8.856], [-2.096, 3.605, -8.876], [-0.014, 7.227, -8.82], [-6.245, -1.198, -8.049], [-10.437, -1.196, -8.031], [-12.488, 2.438, -8.033], [-4.178, 2.381, -8.035], [-8.365, 2.426, -8.034], [-0.004, 2.429, -8.027], [-2.108, 6.008, -8.024], [-14.596, -1.204, -5.5], [-10.426, -1.204, -5.5], [-12.511, 2.408, -5.5], [-6.256, -1.204, -5.5], [-8.341, 2.408, -5.5], [-2.085, 6.019, -5.5], [-4.17, 2.408, -5.5], [-12.511, 0.0, -4.666], [-8.341, 0.0, -4.666], [-10.426, 3.612, -4.666], [-4.17, 0.0, -4.666], [-6.256, 3.612, -4.666], [0.0, 0.0, -4.666], [-2.085, 3.612, -4.666], [-12.511, 0.0, -2.112], [-8.341, 0.0, -2.112], [-10.426, 3.612, -2.112], [-4.17, 0.0, -2.112], [-6.256, 3.612, -2.112], [0.0, 0.0, -2.112], [-2.085, 3.612, -2.112], [-14.596, -1.204, -1.277], [-10.426, -1.204, -1.277], [-12.511, 2.408, -1.277], [-6.256, -1.204, -1.277], [-8.341, 2.408, -1.277], [-2.085, 6.019, -1.277], [-4.17, 2.408, -1.277], [-14.596, -1.204, 1.277], [-10.426, -1.204, 1.277], [-12.511, 2.408, 1.277], [-6.256, -1.204, 1.277], [-8.341, 2.408, 1.277], [-2.085, 6.019, 1.277], [-4.17, 2.408, 1.277], [-12.511, 0.0, 2.112], [-8.341, 0.0, 2.112], [-10.426, 3.612, 2.112], [-4.17, 0.0, 2.112], [-6.256, 3.612, 2.112], [0.0, 0.0, 2.112], [-2.085, 3.612, 2.112], [-12.511, 0.0, 4.666], [-8.341, 0.0, 4.666], [-10.426, 3.612, 4.666], [-4.17, 0.0, 4.666], [-6.256, 3.612, 4.666], [0.0, 0.0, 4.666], [-2.085, 3.612, 4.666], [-14.596, -1.204, 5.5], [-10.426, -1.204, 5.5], [-12.511, 2.408, 5.5], [-6.256, -1.204, 5.5], [-8.341, 2.408, 5.5], [-2.085, 6.019, 5.5], [-4.17, 2.408, 5.5], [-2.074, 6.084, 8.045], [-10.433, -1.3, 8.047], [-12.497, 2.306, 8.053], [-4.187, 2.512, 8.055], [-6.264, -1.118, 8.066], [-0.049, 2.34, 8.077], [-8.28, 2.389, 8.102], [-4.173, 0.098, 8.764], [-2.071, 3.678, 8.799], [-12.529, -0.113, 8.826], [-10.422, 3.517, 8.859], [-6.262, 3.703, 8.888], [-8.402, -0.027, 8.882], [-14.546, 3.545, 8.905], [-3.742, 0.29, 11.309], [-2.102, 3.985, 11.371], [-12.515, -0.251, 11.397], [-5.978, 4.312, 11.404], [-8.805, -0.238, 11.428], [-10.471, 3.38, 11.438], [-14.205, 3.367, 11.459], [-3.894, 5.264, 12.138], [-12.312, 2.05, 12.2], [-10.678, -1.547, 12.265], [-2.714, 2.027, 12.502], [-13.83, -1.783, 12.647], [-9.058, 1.83, 12.607], [-7.349, -1.503, 12.876], [-0.803, 5.463, 12.863], [-6.013, 2.861, 13.214], [-4.879, 0.28, 13.376], [-1.073, 3.083, 14.306], [-7.213, 0.802, 14.242], [-8.207, 3.666, 14.464], [-2.572, 6.389, 14.564], [-13.374, 1.114, 14.488], [-5.108, 5.101, 14.589], [-9.548, -0.86, 14.637], [-12.05, -2.036, 14.59], [-10.782, 2.134, 14.588], [-0.027, 0.386, 14.737], [-3.947, 2.325, 14.743], [-7.309, -1.374, 15.974], [-11.436, 0.168, 16.215], [-6.138, 2.938, 16.145], [-0.678, 5.364, 16.191], [-2.03, 1.335, 16.21], [-4.709, 0.091, 16.141], [-12.641, 3.069, 16.242], [-8.765, 1.571, 16.249], [-13.932, -0.995, 16.24], [-10.11, 4.281, 16.189], [-3.141, 4.28, 16.216], [-10.706, 2.316, 17.99], [-9.308, -0.654, 17.693], [-8.073, 3.753, 17.814], [-13.297, 1.033, 17.96], [-11.979, -1.967, 17.838], [-1.323, 3.346, 17.933], [-0.049, 0.4, 17.773], [-4.063, 2.164, 17.81], [-2.675, 6.393, 17.753], [-6.689, 0.759, 17.774], [-5.373, 5.107, 17.666], [-10.02, 4.577, 19.501], [-8.651, 1.501, 19.462], [-7.338, -1.369, 19.404], [-12.779, 3.245, 19.549], [-11.182, 0.074, 19.502], [-0.702, 5.609, 19.483], [-13.953, -1.226, 19.474], [-3.411, 4.359, 19.356], [-2.044, 1.162, 19.449], [-6.093, 2.989, 19.392], [-4.619, -0.071, 19.407], [-10.697, 2.379, 21.015], [-9.275, -0.718, 21.328], [-8.007, 3.844, 21.133], [-13.322, 0.883, 20.98], [-12.043, -1.933, 21.254], [-1.401, 3.391, 20.996], [-0.187, 0.533, 21.277], [-4.014, 2.221, 20.884], [-2.614, 6.214, 21.201], [-6.63, 0.696, 20.997], [-5.321, 5.101, 21.144]]}, "structure_relaxed_in_r2scan": {"lattice_angstrom": [[0.0, 7.223, 0.0], [-14.596, -3.612, 0.0], [-2.381, -0.872, 40.254]], "species": ["Zn", "Zn", "Zn", "Zn", "Zn", "Zn", "Zn", "Zn", "Zn", "Zn", "Zn", "Au", "Au", "Au", "Au", "Au", "Au", "Au", "Au", "Au", "Au", "Au", "Zn", "Zn", "Zn", "Zn", "Zn", "Zn", "Zn", "S", "S", "S", "S", "S", "S", "S", "Cd", "Cd", "Cd", "Cd", "Cd", "Cd", "Cd", "S", "S", "S", "S", "S", "S", "S", "Cd", "Cd", "Cd", "Cd", "Cd", "Cd", "Cd", "S", "S", "S", "S", "S", "S", "S", "Cd", "Cd", "Cd", "Cd", "Cd", "Cd", "Cd", "S", "S", "S", "S", "S", "S", "S", "Cd", "Cd", "Cd", "Cd", "Cd", "Cd", "Cd", "S", "S", "S", "S", "S", "S", "S", "Cd", "Cd", "Cd", "Cd", "Cd", "Cd", "Cd", "S", "S", "S", "S", "S", "S", "S", "Cd", "Cd", "Cd", "Cd", "Cd", "Cd", "Cd", "S", "S", "S", "S", "S", "S", "S", "Cd", "Cd", "Cd", "Cd", "Cd", "Cd", "Cd", "S", "S", "S", "S", "S", "S", "S", "Zn", "Zn", "Zn", "Zn", "Zn", "Zn", "Zn", "Zn", "Zn", "Zn", "Au", "Au", "Au", "Au", "Au", "Au", "Au", "Au", "Au", "Au", "Au", "Zn", "Zn", "Zn", "Zn", "Zn", "Zn", "Zn", "Zn", "Zn", "Zn", "Zn", "Au", "Au", "Au", "Au", "Au", "Au", "Au", "Au", "Au", "Au", "Au", "Zn", "Zn", "Zn", "Zn", "Zn", "Zn", "Zn", "Zn", "Zn", "Zn", "Zn", "Au", "Au", "Au", "Au", "Au", "Au", "Au", "Au", "Au", "Au", "Au"], "cartesian_positions_angstrom": [[-2.199, 1.051, -17.762], [-6.274, 2.488, -17.803], [-10.382, 3.849, -17.758], [-3.653, 3.64, -17.712], [-8.968, 1.277, -17.608], [-7.756, 5.109, -17.477], [-1.09, 5.024, -17.474], [-4.823, -0.414, -17.421], [-12.783, 2.616, -17.455], [-14.432, -1.328, -17.453], [-11.656, -0.129, -17.37], [-0.328, 0.001, -15.997], [-12.267, -2.332, -15.955], [-13.724, 0.697, -15.802], [-1.873, 3.096, -15.769], [-10.791, 1.739, -15.721], [-4.099, 5.097, -15.557], [-6.611, 3.774, -15.524], [-8.419, -0.359, -15.644], [-5.978, 1.054, -15.592], [-9.461, 4.286, -15.428], [-3.139, 0.492, -15.457], [-8.365, 2.027, -14.637], [-10.808, -0.688, -14.637], [-1.661, 5.52, -14.639], [-4.245, 2.716, -14.605], [-12.873, 2.818, -14.501], [-14.336, -1.532, -14.518], [-6.254, -1.188, -14.416], [-8.372, 2.405, -12.3], [-10.493, -1.082, -12.325], [-2.019, 5.93, -12.326], [-4.186, 2.402, -12.271], [-12.556, 2.476, -12.244], [0.002, 2.362, -12.237], [-6.289, -1.205, -12.117], [-10.434, 3.704, -11.547], [-4.11, -0.038, -11.525], [-12.564, 0.054, -11.412], [-6.281, 3.562, -11.421], [-8.4, 0.039, -11.394], [-2.103, 3.566, -11.422], [-0.048, 7.206, -11.34], [-10.429, 3.637, -8.956], [-4.157, -0.01, -8.938], [-12.522, 0.023, -8.868], [-6.264, 3.6, -8.864], [-8.353, 0.008, -8.848], [-2.098, 3.599, -8.874], [-0.016, 7.223, -8.815], [-6.243, -1.2, -8.069], [-10.439, -1.206, -8.052], [-12.485, 2.436, -8.053], [-4.182, 2.378, -8.055], [-8.37, 2.428, -8.054], [-0.006, 2.425, -8.044], [-2.112, 6.005, -8.044], [-14.596, -1.204, -5.5], [-10.426, -1.204, -5.5], [-12.511, 2.408, -5.5], [-6.256, -1.204, -5.5], [-8.341, 2.408, -5.5], [-2.085, 6.019, -5.5], [-4.17, 2.408, -5.5], [-12.511, 0.0, -4.666], [-8.341, 0.0, -4.666], [-10.426, 3.612, -4.666], [-4.17, 0.0, -4.666], [-6.256, 3.612, -4.666], [0.0, 0.0, -4.666], [-2.085, 3.612, -4.666], [-12.511, 0.0, -2.112], [-8.341, 0.0, -2.112], [-10.426, 3.612, -2.112], [-4.17, 0.0, -2.112], [-6.256, 3.612, -2.112], [0.0, 0.0, -2.112], [-2.085, 3.612, -2.112], [-14.596, -1.204, -1.277], [-10.426, -1.204, -1.277], [-12.511, 2.408, -1.277], [-6.256, -1.204, -1.277], [-8.341, 2.408, -1.277], [-2.085, 6.019, -1.277], [-4.17, 2.408, -1.277], [-14.596, -1.204, 1.277], [-10.426, -1.204, 1.277], [-12.511, 2.408, 1.277], [-6.256, -1.204, 1.277], [-8.341, 2.408, 1.277], [-2.085, 6.019, 1.277], [-4.17, 2.408, 1.277], [-12.511, 0.0, 2.112], [-8.341, 0.0, 2.112], [-10.426, 3.612, 2.112], [-4.17, 0.0, 2.112], [-6.256, 3.612, 2.112], [0.0, 0.0, 2.112], [-2.085, 3.612, 2.112], [-12.511, 0.0, 4.666], [-8.341, 0.0, 4.666], [-10.426, 3.612, 4.666], [-4.17, 0.0, 4.666], [-6.256, 3.612, 4.666], [0.0, 0.0, 4.666], [-2.085, 3.612, 4.666], [-14.596, -1.204, 5.5], [-10.426, -1.204, 5.5], [-12.511, 2.408, 5.5], [-6.256, -1.204, 5.5], [-8.341, 2.408, 5.5], [-2.085, 6.019, 5.5], [-4.17, 2.408, 5.5], [-2.076, 6.089, 8.026], [-10.428, -1.298, 8.03], [-12.498, 2.312, 8.036], [-4.189, 2.51, 8.034], [-6.272, -1.118, 8.045], [-0.046, 2.34, 8.057], [-8.279, 2.396, 8.087], [-4.184, 0.091, 8.794], [-2.073, 3.676, 8.808], [-12.526, -0.112, 8.853], [-10.422, 3.516, 8.899], [-6.256, 3.706, 8.928], [-8.403, -0.022, 8.928], [-14.549, 3.545, 8.95], [-3.701, 0.315, 11.294], [-2.07, 4.006, 11.353], [-12.508, -0.267, 11.39], [-5.91, 4.352, 11.405], [-8.803, -0.225, 11.453], [-10.446, 3.375, 11.452], [-14.183, 3.371, 11.48], [-3.829, 5.288, 12.194], [-12.285, 2.05, 12.236], [-10.675, -1.542, 12.322], [-2.694, 2.069, 12.482], [-13.812, -1.763, 12.679], [-8.995, 1.856, 12.624], [-7.32, -1.482, 12.864], [-0.813, 5.492, 12.872], [-5.982, 2.879, 13.206], [-4.868, 0.279, 13.352], [-1.09, 3.108, 14.351], [-7.16, 0.816, 14.289], [-8.149, 3.7, 14.43], [-2.597, 6.381, 14.551], [-13.386, 1.076, 14.455], [-5.104, 5.084, 14.619], [-9.561, -0.862, 14.662], [-12.073, -2.017, 14.628], [-10.79, 2.073, 14.571], [-0.047, 0.39, 14.745], [-3.921, 2.315, 14.718], [-7.306, -1.365, 15.946], [-11.442, 0.18, 16.267], [-6.097, 2.932, 16.125], [-0.705, 5.354, 16.158], [-2.062, 1.319, 16.228], [-4.712, 0.106, 16.118], [-12.637, 3.052, 16.21], [-8.784, 1.59, 16.218], [-13.929, -0.992, 16.274], [-10.098, 4.217, 16.128], [-3.15, 4.236, 16.247], [-10.686, 2.316, 17.98], [-9.312, -0.669, 17.69], [-8.033, 3.791, 17.714], [-13.353, 1.105, 17.942], [-11.933, -2.02, 17.783], [-1.331, 3.295, 17.934], [-0.063, 0.377, 17.766], [-4.122, 2.175, 17.854], [-2.713, 6.396, 17.707], [-6.721, 0.742, 17.703], [-5.387, 5.123, 17.679], [-9.983, 4.564, 19.508], [-8.638, 1.497, 19.436], [-7.39, -1.388, 19.418], [-12.781, 3.283, 19.553], [-11.218, 0.045, 19.456], [-0.756, 5.606, 19.497], [-13.92, -1.245, 19.44], [-3.389, 4.369, 19.353], [-2.061, 1.11, 19.469], [-6.169, 3.002, 19.411], [-4.637, -0.071, 19.409], [-10.69, 2.347, 20.939], [-9.372, -0.72, 21.373], [-7.993, 3.893, 21.243], [-13.353, 0.898, 20.95], [-12.054, -1.905, 21.282], [-1.391, 3.354, 21.04], [-0.194, 0.559, 21.301], [-4.04, 2.23, 20.871], [-2.604, 6.177, 21.265], [-6.675, 0.655, 20.99], [-5.315, 5.086, 21.112]]}}, {"contact_face": "(100)", "contact_strains_percent": [-2.7, -6.3], "area_angstrom2": 90.4, "formula": "Au40Cd42S48Zn44", "electron_barrier_eV": 0.17, "hole_barrier_eV": 1.99, "interface_energy_J_per_m2": 0.3, "rough_electron_barrier_at_the_opposite_face_eV": 0.76, "k_mesh": [4, 4, 1], "largest_force_eV_per_angstrom": 0.043, "relaxation_settled": true, "thickest_mixed_layer_angstrom": 0.0, "contact_atoms": 84, "contact_atoms_over_3.6_angstrom_from_the_semiconductors": 61, "structure_from_the_learned_potential": {"lattice_angstrom": [[-8.341, 0.0, 0.0], [2.085, -10.835, 0.0], [3.13, 2.314, 40.843]], "species": ["Au", "Au", "Au", "Au", "Au", "Au", "Au", "Au", "Au", "Au", "Zn", "Zn", "Zn", "Zn", "Zn", "Cd", "S", "S", "S", "S", "S", "S", "Cd", "Cd", "Cd", "Cd", "Cd", "S", "S", "S", "S", "S", "S", "Cd", "Cd", "Cd", "Cd", "Cd", "Cd", "S", "S", "S", "S", "S", "S", "Cd", "Cd", "Cd", "Cd", "Cd", "Cd", "S", "S", "S", "S", "S", "S", "Cd", "Cd", "Cd", "Cd", "Cd", "Cd", "S", "S", "S", "S", "S", "S", "Cd", "Cd", "Cd", "Cd", "Cd", "Cd", "S", "S", "S", "S", "S", "S", "Cd", "Cd", "Cd", "Cd", "Cd", "Cd", "S", "S", "S", "S", "S", "S", "Cd", "Cd", "Cd", "Cd", "Cd", "Cd", "S", "S", "S", "S", "S", "S", "Zn", "Zn", "Zn", "Zn", "Zn", "Zn", "Zn", "Zn", "Zn", "Au", "Au", "Au", "Au", "Au", "Au", "Au", "Au", "Au", "Au", "Zn", "Zn", "Zn", "Zn", "Zn", "Zn", "Zn", "Zn", "Zn", "Zn", "Au", "Au", "Au", "Au", "Au", "Au", "Au", "Au", "Au", "Au", "Zn", "Zn", "Zn", "Zn", "Zn", "Zn", "Zn", "Zn", "Zn", "Zn", "Au", "Au", "Au", "Au", "Au", "Au", "Au", "Au", "Au", "Au", "Zn", "Zn", "Zn", "Zn", "Zn", "Zn", "Zn", "Zn", "Zn", "Zn"], "cartesian_positions_angstrom": [[-4.18, -10.53, -15.967], [-2.101, -8.425, -15.892], [-4.141, -6.325, -15.903], [0.002, -10.527, -15.93], [-6.201, -8.426, -15.919], [-6.267, -4.185, -15.879], [-2.057, -4.193, -15.893], [-4.195, -1.802, -15.887], [-0.014, -1.862, -15.877], [0.033, -6.387, -15.845], [-6.272, -1.868, -14.351], [-2.107, -1.882, -14.357], [-4.157, -4.021, -14.362], [0.003, -4.151, -14.323], [0.025, -8.56, -14.143], [-4.19, -7.437, -13.334], [-1.866, -8.481, -12.591], [-6.48, -8.507, -12.559], [-4.187, -4.915, -12.269], [-6.25, -1.254, -12.16], [-2.108, -1.33, -12.152], [0.002, -4.758, -12.121], [-2.074, -10.761, -11.452], [2.058, -10.809, -11.437], [-0.002, -7.195, -11.28], [-6.188, -3.68, -11.233], [-2.165, -3.739, -11.215], [-4.179, -7.248, -9.136], [-2.089, -10.791, -8.919], [2.079, -10.811, -8.906], [-0.005, -7.246, -8.808], [-6.222, -3.617, -8.751], [-2.128, -3.616, -8.737], [-6.252, -1.164, -8.052], [-6.133, -8.367, -8.059], [-2.222, -8.355, -8.056], [-2.1, -1.154, -8.046], [-0.004, -4.82, -8.034], [-4.178, -5.02, -8.031], [-6.256, -8.427, -5.5], [0.0, -4.816, -5.5], [-2.085, -8.427, -5.5], [-4.17, -4.816, -5.5], [-6.256, -1.204, -5.5], [-2.085, -1.204, -5.5], [-4.17, -7.223, -4.666], [-6.256, -3.612, -4.666], [0.0, -7.223, -4.666], [-2.085, -3.612, -4.666], [-2.085, -10.835, -4.666], [0.0, 0.0, -4.666], [-4.17, -7.223, -2.112], [-6.256, -3.612, -2.112], [0.0, -7.223, -2.112], [-2.085, -3.612, -2.112], [-2.085, -10.835, -2.112], [0.0, 0.0, -2.112], [-6.256, -8.427, -1.277], [0.0, -4.816, -1.277], [-2.085, -8.427, -1.277], [-4.17, -4.816, -1.277], [-6.256, -1.204, -1.277], [-2.085, -1.204, -1.277], [-6.256, -8.427, 1.277], [0.0, -4.816, 1.277], [-2.085, -8.427, 1.277], [-4.17, -4.816, 1.277], [-6.256, -1.204, 1.277], [-2.085, -1.204, 1.277], [-4.17, -7.223, 2.112], [-6.256, -3.612, 2.112], [0.0, -7.223, 2.112], [-2.085, -3.612, 2.112], [-2.085, -10.835, 2.112], [0.0, 0.0, 2.112], [-4.17, -7.223, 4.666], [-6.256, -3.612, 4.666], [0.0, -7.223, 4.666], [-2.085, -3.612, 4.666], [-2.085, -10.835, 4.666], [0.0, 0.0, 4.666], [-6.256, -8.427, 5.5], [0.0, -4.816, 5.5], [-2.085, -8.427, 5.5], [-4.17, -4.816, 5.5], [-6.256, -1.204, 5.5], [-2.085, -1.204, 5.5], [-6.23, -8.399, 8.045], [0.063, -4.814, 8.046], [-2.066, -8.5, 8.062], [-4.053, -4.787, 8.074], [-2.142, -1.166, 8.082], [-6.38, -1.265, 8.087], [-4.119, -7.204, 8.768], [-0.005, -7.234, 8.773], [-1.976, -3.562, 8.854], [-4.285, -0.074, 8.852], [-6.182, -3.669, 8.9], [2.018, -10.787, 8.9], [-4.1, -7.479, 11.324], [-0.067, -6.948, 11.328], [-5.932, -4.017, 11.443], [1.757, -10.42, 11.436], [-1.457, -3.39, 11.415], [-4.791, -0.198, 11.416], [0.319, -4.765, 12.258], [-4.496, -9.658, 12.25], [-2.087, -7.212, 12.421], [-0.9, -1.478, 12.775], [-5.365, -2.109, 12.767], [-5.063, -5.894, 12.812], [0.902, -8.538, 12.807], [-2.886, -4.022, 13.122], [-1.278, -10.397, 13.118], [1.202, -6.124, 14.467], [-5.369, -8.308, 14.468], [-3.136, -1.793, 14.428], [-7.298, -1.8, 14.528], [-3.031, -6.117, 14.603], [-1.132, -8.299, 14.596], [-0.708, -4.054, 14.717], [-3.46, -10.378, 14.702], [-5.049, -3.929, 14.784], [0.869, -10.495, 14.785], [-5.171, -6.163, 16.325], [-5.214, -1.736, 16.306], [-7.098, -3.959, 16.414], [-0.908, -6.194, 16.28], [-3.245, -8.237, 16.273], [-5.403, -10.462, 16.395], [-1.044, -1.85, 16.299], [-2.914, -3.914, 16.33], [0.997, -8.254, 16.324], [-1.269, -10.494, 16.328], [1.105, -6.128, 18.074], [-7.299, -1.78, 18.03], [-0.912, -3.978, 18.086], [-3.041, -6.089, 17.97], [-5.269, -8.305, 18.052], [0.904, -10.476, 18.097], [-3.127, -1.784, 18.015], [-5.068, -3.944, 18.129], [-1.121, -8.337, 18.002], [-3.253, -10.436, 18.102], [-5.126, -6.13, 19.738], [-5.21, -1.758, 19.805], [-7.222, -3.908, 19.795], [-1.022, -6.139, 19.743], [-3.161, -8.279, 19.763], [-5.303, -10.471, 19.822], [-1.037, -1.79, 19.806], [-3.004, -3.924, 19.801], [0.997, -8.336, 19.767], [-1.125, -10.48, 19.822], [1.075, -6.123, 21.405], [-7.295, -1.79, 21.548], [-0.985, -3.976, 21.576], [-3.087, -6.116, 21.474], [-5.229, -8.271, 21.492], [1.001, -10.445, 21.609], [-3.118, -1.8, 21.538], [-5.158, -3.982, 21.503], [-1.064, -8.276, 21.469], [-3.165, -10.439, 21.586], [-5.201, -6.116, 23.2], [-5.202, -1.827, 23.241], [-7.229, -3.981, 23.263], [-0.999, -6.122, 23.22], [-3.138, -8.258, 23.248], [-5.234, -10.444, 23.26], [-1.036, -1.792, 23.274], [-3.113, -3.962, 23.27], [1.038, -8.225, 23.235], [-1.075, -10.45, 23.252]]}, "structure_relaxed_in_r2scan": {"lattice_angstrom": [[-8.341, 0.0, 0.0], [2.085, -10.835, 0.0], [3.139, 2.32, 40.773]], "species": ["Au", "Au", "Au", "Au", "Au", "Au", "Au", "Au", "Au", "Au", "Zn", "Zn", "Zn", "Zn", "Zn", "Cd", "S", "S", "S", "S", "S", "S", "Cd", "Cd", "Cd", "Cd", "Cd", "S", "S", "S", "S", "S", "S", "Cd", "Cd", "Cd", "Cd", "Cd", "Cd", "S", "S", "S", "S", "S", "S", "Cd", "Cd", "Cd", "Cd", "Cd", "Cd", "S", "S", "S", "S", "S", "S", "Cd", "Cd", "Cd", "Cd", "Cd", "Cd", "S", "S", "S", "S", "S", "S", "Cd", "Cd", "Cd", "Cd", "Cd", "Cd", "S", "S", "S", "S", "S", "S", "Cd", "Cd", "Cd", "Cd", "Cd", "Cd", "S", "S", "S", "S", "S", "S", "Cd", "Cd", "Cd", "Cd", "Cd", "Cd", "S", "S", "S", "S", "S", "S", "Zn", "Zn", "Zn", "Zn", "Zn", "Zn", "Zn", "Zn", "Zn", "Au", "Au", "Au", "Au", "Au", "Au", "Au", "Au", "Au", "Au", "Zn", "Zn", "Zn", "Zn", "Zn", "Zn", "Zn", "Zn", "Zn", "Zn", "Au", "Au", "Au", "Au", "Au", "Au", "Au", "Au", "Au", "Au", "Zn", "Zn", "Zn", "Zn", "Zn", "Zn", "Zn", "Zn", "Zn", "Zn", "Au", "Au", "Au", "Au", "Au", "Au", "Au", "Au", "Au", "Au", "Zn", "Zn", "Zn", "Zn", "Zn", "Zn", "Zn", "Zn", "Zn", "Zn"], "cartesian_positions_angstrom": [[-4.192, -10.564, -15.971], [-2.102, -8.424, -15.871], [-4.148, -6.314, -15.895], [-0.004, -10.557, -15.887], [-6.213, -8.42, -15.911], [-6.27, -4.204, -15.878], [-2.05, -4.187, -15.906], [-4.181, -1.798, -15.895], [-0.019, -1.831, -15.821], [0.01, -6.366, -15.831], [-6.239, -1.92, -14.352], [-2.124, -1.908, -14.332], [-4.154, -4.03, -14.367], [-0.01, -4.111, -14.325], [0.026, -8.578, -14.146], [-4.19, -7.413, -13.339], [-1.85, -8.466, -12.596], [-6.491, -8.502, -12.568], [-4.183, -4.907, -12.258], [-6.247, -1.252, -12.173], [-2.111, -1.342, -12.131], [0.008, -4.749, -12.132], [-2.071, -10.76, -11.49], [2.056, -10.816, -11.477], [0.006, -7.175, -11.293], [-6.184, -3.676, -11.252], [-2.163, -3.751, -11.222], [-4.176, -7.246, -9.118], [-2.088, -10.79, -8.931], [2.081, -10.812, -8.92], [-0.001, -7.244, -8.809], [-6.222, -3.614, -8.756], [-2.122, -3.618, -8.732], [-6.249, -1.158, -8.065], [-6.139, -8.379, -8.072], [-2.209, -8.365, -8.069], [-2.099, -1.15, -8.06], [0.002, -4.819, -8.042], [-4.176, -5.002, -8.044], [-6.256, -8.427, -5.5], [0.0, -4.816, -5.5], [-2.085, -8.427, -5.5], [-4.17, -4.816, -5.5], [-6.256, -1.204, -5.5], [-2.085, -1.204, -5.5], [-4.17, -7.223, -4.666], [-6.256, -3.612, -4.666], [0.0, -7.223, -4.666], [-2.085, -3.612, -4.666], [-2.085, -10.835, -4.666], [0.0, 0.0, -4.666], [-4.17, -7.223, -2.112], [-6.256, -3.612, -2.112], [0.0, -7.223, -2.112], [-2.085, -3.612, -2.112], [-2.085, -10.835, -2.112], [0.0, 0.0, -2.112], [-6.256, -8.427, -1.277], [0.0, -4.816, -1.277], [-2.085, -8.427, -1.277], [-4.17, -4.816, -1.277], [-6.256, -1.204, -1.277], [-2.085, -1.204, -1.277], [-6.256, -8.427, 1.277], [0.0, -4.816, 1.277], [-2.085, -8.427, 1.277], [-4.17, -4.816, 1.277], [-6.256, -1.204, 1.277], [-2.085, -1.204, 1.277], [-4.17, -7.223, 2.112], [-6.256, -3.612, 2.112], [0.0, -7.223, 2.112], [-2.085, -3.612, 2.112], [-2.085, -10.835, 2.112], [0.0, 0.0, 2.112], [-4.17, -7.223, 4.666], [-6.256, -3.612, 4.666], [0.0, -7.223, 4.666], [-2.085, -3.612, 4.666], [-2.085, -10.835, 4.666], [0.0, 0.0, 4.666], [-6.256, -8.427, 5.5], [0.0, -4.816, 5.5], [-2.085, -8.427, 5.5], [-4.17, -4.816, 5.5], [-6.256, -1.204, 5.5], [-2.085, -1.204, 5.5], [-6.236, -8.406, 8.033], [0.064, -4.808, 8.035], [-2.068, -8.5, 8.049], [-4.055, -4.792, 8.066], [-2.152, -1.171, 8.078], [-6.384, -1.263, 8.085], [-4.126, -7.213, 8.799], [-0.003, -7.233, 8.798], [-1.977, -3.569, 8.897], [-4.29, -0.067, 8.895], [-6.181, -3.671, 8.939], [2.009, -10.791, 8.94], [-4.094, -7.527, 11.331], [-0.086, -6.906, 11.327], [-5.905, -4.044, 11.474], [1.712, -10.393, 11.468], [-1.408, -3.372, 11.434], [-4.839, -0.214, 11.44], [0.341, -4.754, 12.313], [-4.532, -9.682, 12.293], [-2.09, -7.206, 12.436], [-0.871, -1.48, 12.8], [-5.365, -2.129, 12.789], [-5.043, -5.942, 12.813], [0.884, -8.475, 12.814], [-2.879, -4.012, 13.101], [-1.27, -10.399, 13.088], [1.224, -6.118, 14.499], [-5.385, -8.321, 14.5], [-3.151, -1.79, 14.413], [-7.293, -1.798, 14.526], [-3.022, -6.104, 14.596], [-1.136, -8.32, 14.594], [-0.702, -4.085, 14.762], [-3.454, -10.359, 14.732], [-5.004, -3.948, 14.823], [0.83, -10.5, 14.83], [-5.15, -6.181, 16.333], [-5.209, -1.724, 16.318], [-7.072, -3.952, 16.419], [-0.893, -6.23, 16.28], [-3.256, -8.227, 16.289], [-5.402, -10.446, 16.399], [-1.056, -1.865, 16.295], [-2.888, -3.883, 16.363], [0.974, -8.25, 16.349], [-1.303, -10.505, 16.363], [1.128, -6.104, 18.034], [-7.305, -1.765, 17.968], [-0.884, -3.982, 18.103], [-3.021, -6.06, 17.905], [-5.284, -8.316, 18.033], [0.917, -10.483, 18.103], [-3.129, -1.775, 17.99], [-5.06, -3.937, 18.153], [-1.138, -8.366, 17.98], [-3.267, -10.442, 18.174], [-5.109, -6.148, 19.71], [-5.221, -1.77, 19.819], [-7.209, -3.881, 19.802], [-1.021, -6.167, 19.698], [-3.165, -8.236, 19.742], [-5.325, -10.489, 19.857], [-1.013, -1.796, 19.813], [-2.995, -3.924, 19.786], [0.992, -8.324, 19.756], [-1.096, -10.475, 19.825], [1.077, -6.104, 21.389], [-7.291, -1.794, 21.554], [-0.994, -4.0, 21.556], [-3.075, -6.114, 21.487], [-5.229, -8.258, 21.481], [0.99, -10.412, 21.617], [-3.1, -1.801, 21.512], [-5.141, -4.008, 21.482], [-1.065, -8.262, 21.461], [-3.148, -10.415, 21.527], [-5.205, -6.119, 23.183], [-5.182, -1.805, 23.166], [-7.229, -3.968, 23.205], [-0.99, -6.122, 23.202], [-3.142, -8.282, 23.206], [-5.207, -10.458, 23.183], [-1.033, -1.775, 23.214], [-3.12, -3.947, 23.227], [1.042, -8.22, 23.201], [-1.099, -10.486, 23.205]]}}, {"contact_face": "(210)", "contact_strains_percent": [2.6, -0.7], "area_angstrom2": 90.4, "formula": "Au32Cd42S48Zn34", "electron_barrier_eV": 0.34, "hole_barrier_eV": 1.82, "interface_energy_J_per_m2": 0.35, "rough_electron_barrier_at_the_opposite_face_eV": 0.17, "k_mesh": [4, 2, 1], "largest_force_eV_per_angstrom": 0.07, "relaxation_settled": true, "thickest_mixed_layer_angstrom": 0.0, "contact_atoms": 66, "contact_atoms_over_3.6_angstrom_from_the_semiconductors": 49, "structure_from_the_learned_potential": {"lattice_angstrom": [[0.0, 7.223, 0.0], [-12.511, 0.0, 0.0], [1.716, -2.398, 38.031]], "species": ["Zn", "Zn", "Zn", "Zn", "Au", "Au", "Au", "Au", "Zn", "Au", "Au", "Au", "Au", "Au", "Zn", "Zn", "Zn", "Zn", "Zn", "Zn", "S", "S", "S", "S", "S", "S", "Cd", "Cd", "Cd", "Cd", "Cd", "Cd", "S", "S", "S", "S", "S", "S", "Cd", "Cd", "Cd", "Cd", "Cd", "Cd", "S", "S", "S", "S", "S", "S", "Cd", "Cd", "Cd", "Cd", "Cd", "Cd", "S", "S", "S", "S", "S", "S", "Cd", "Cd", "Cd", "Cd", "Cd", "Cd", "S", "S", "S", "S", "S", "S", "Cd", "Cd", "Cd", "Cd", "Cd", "Cd", "S", "S", "S", "S", "S", "S", "Cd", "Cd", "Cd", "Cd", "Cd", "Cd", "S", "S", "S", "S", "S", "S", "Cd", "Cd", "Cd", "Cd", "Cd", "Cd", "S", "S", "S", "S", "S", "S", "Zn", "Zn", "Zn", "Zn", "Au", "Au", "Au", "Zn", "Zn", "Zn", "Au", "Au", "Au", "Au", "Zn", "Zn", "Zn", "Zn", "Au", "Au", "Au", "Au", "Zn", "Zn", "Zn", "Zn", "Au", "Au", "Au", "Au", "Zn", "Zn", "Zn", "Zn", "Au", "Au", "Au", "Au", "Zn", "Zn", "Zn", "Zn", "Au", "Au", "Au", "Au"], "cartesian_positions_angstrom": [[-8.376, 4.928, -17.615], [-2.107, 5.348, -17.228], [-10.935, 5.891, -17.172], [-5.78, 5.91, -17.127], [-6.4, 1.114, -15.977], [-0.604, 0.384, -16.053], [-10.304, 1.107, -16.036], [-3.582, 0.396, -16.137], [-2.071, 2.644, -15.942], [-4.015, 4.594, -15.628], [-0.192, 4.604, -15.645], [-6.817, 3.93, -15.575], [-9.904, 3.928, -15.587], [-8.351, 6.391, -15.471], [-8.37, 2.02, -14.55], [-4.593, 2.329, -14.607], [-12.066, 2.355, -14.613], [-10.908, 6.224, -14.547], [-5.799, 6.211, -14.521], [-2.117, 6.052, -14.539], [-8.353, 2.397, -12.246], [-4.192, 2.401, -12.297], [-12.5, 2.407, -12.306], [-10.482, 6.06, -12.274], [-6.217, 6.057, -12.251], [-2.094, 6.053, -12.241], [-2.09, 3.613, -11.476], [-10.442, 3.632, -11.432], [-6.257, 3.623, -11.434], [-8.352, 7.216, -11.42], [-4.164, 0.04, -11.334], [-12.53, 0.045, -11.348], [-2.089, 3.612, -8.93], [-10.428, 3.62, -8.897], [-8.348, 7.22, -8.889], [-6.265, 3.617, -8.897], [-4.172, 0.012, -8.827], [-0.009, 0.012, -8.838], [-8.347, 2.408, -8.038], [-2.089, 6.003, -8.029], [-6.27, 6.016, -8.031], [-10.427, 6.019, -8.03], [-0.006, 2.435, -8.032], [-4.175, 2.437, -8.032], [-10.426, 6.019, -5.5], [-12.511, 2.408, -5.5], [-6.256, 6.019, -5.5], [-8.341, 2.408, -5.5], [-2.085, 6.019, -5.5], [-4.17, 2.408, -5.5], [-8.341, 0.0, -4.666], [-10.426, 3.612, -4.666], [-4.17, 0.0, -4.666], [-6.256, 3.612, -4.666], [0.0, 0.0, -4.666], [-2.085, 3.612, -4.666], [-8.341, 0.0, -2.112], [-10.426, 3.612, -2.112], [-4.17, 0.0, -2.112], [-6.256, 3.612, -2.112], [0.0, 0.0, -2.112], [-2.085, 3.612, -2.112], [-10.426, 6.019, -1.277], [-12.511, 2.408, -1.277], [-6.256, 6.019, -1.277], [-8.341, 2.408, -1.277], [-2.085, 6.019, -1.277], [-4.17, 2.408, -1.277], [-10.426, 6.019, 1.277], [-12.511, 2.408, 1.277], [-6.256, 6.019, 1.277], [-8.341, 2.408, 1.277], [-2.085, 6.019, 1.277], [-4.17, 2.408, 1.277], [-8.341, 0.0, 2.112], [-10.426, 3.612, 2.112], [-4.17, 0.0, 2.112], [-6.256, 3.612, 2.112], [0.0, 0.0, 2.112], [-2.085, 3.612, 2.112], [-8.341, 0.0, 4.666], [-10.426, 3.612, 4.666], [-4.17, 0.0, 4.666], [-6.256, 3.612, 4.666], [0.0, 0.0, 4.666], [-2.085, 3.612, 4.666], [-10.426, 6.019, 5.5], [-12.511, 2.408, 5.5], [-6.256, 6.019, 5.5], [-8.341, 2.408, 5.5], [-2.085, 6.019, 5.5], [-4.17, 2.408, 5.5], [-8.36, 2.391, 8.053], [-6.233, 6.008, 8.044], [-4.145, 2.453, 8.073], [-10.412, 6.026, 8.078], [-0.053, 2.384, 8.079], [-2.053, 5.996, 8.07], [-4.14, 0.025, 8.727], [-10.465, 3.589, 8.765], [-6.265, 3.585, 8.806], [-8.317, 0.0, 8.843], [-12.494, -0.003, 8.925], [-2.085, 3.617, 8.998], [-4.118, 0.029, 11.331], [-6.573, 3.759, 11.356], [-7.96, 6.987, 11.38], [-10.502, 3.597, 11.366], [-0.168, 7.012, 11.472], [-1.951, 3.826, 11.562], [-5.872, 5.901, 11.941], [-8.649, 4.849, 11.898], [-2.276, 6.131, 12.089], [-12.327, 4.77, 12.182], [-11.379, 0.815, 13.309], [-4.882, 1.244, 13.374], [-8.197, 1.106, 13.392], [-3.291, 3.338, 13.492], [-6.558, 3.343, 13.71], [-10.007, 3.096, 13.678], [-4.871, 5.324, 14.41], [-8.511, 5.14, 14.537], [-1.859, 5.298, 14.628], [-11.527, 5.214, 14.666], [-6.591, 7.206, 15.143], [-3.272, 0.195, 15.178], [-0.51, 0.217, 15.246], [-9.87, 0.148, 15.236], [-4.996, 2.39, 15.818], [-8.168, 2.38, 15.776], [-11.535, 2.384, 15.682], [-1.938, 2.419, 15.596], [-3.373, 4.421, 16.658], [-6.568, 4.547, 16.386], [-9.967, 4.333, 16.677], [-0.426, 4.318, 16.886], [-4.921, 6.55, 17.175], [-8.286, 6.467, 17.153], [-11.404, 6.55, 17.352], [-1.868, 6.519, 17.486], [-3.464, 1.551, 17.852], [-6.632, 1.411, 17.73], [-9.798, 1.554, 17.74], [-0.427, 1.676, 17.87], [-5.146, 3.689, 18.527], [-8.104, 3.701, 18.472], [-11.171, 3.55, 18.962], [-2.118, 3.59, 18.966], [-3.466, 5.765, 19.577], [-6.66, 5.494, 20.024], [-9.836, 5.736, 19.518], [-0.326, 5.683, 19.625], [-5.149, 0.489, 19.746], [-8.2, 0.512, 19.694], [-11.278, 0.734, 19.858], [-1.942, 0.737, 19.922]]}, "structure_relaxed_in_r2scan": {"lattice_angstrom": [[0.0, 7.223, 0.0], [-12.511, 0.0, 0.0], [1.695, -2.445, 38.009]], "species": ["Zn", "Zn", "Zn", "Zn", "Au", "Au", "Au", "Au", "Zn", "Au", "Au", "Au", "Au", "Au", "Zn", "Zn", "Zn", "Zn", "Zn", "Zn", "S", "S", "S", "S", "S", "S", "Cd", "Cd", "Cd", "Cd", "Cd", "Cd", "S", "S", "S", "S", "S", "S", "Cd", "Cd", "Cd", "Cd", "Cd", "Cd", "S", "S", "S", "S", "S", "S", "Cd", "Cd", "Cd", "Cd", "Cd", "Cd", "S", "S", "S", "S", "S", "S", "Cd", "Cd", "Cd", "Cd", "Cd", "Cd", "S", "S", "S", "S", "S", "S", "Cd", "Cd", "Cd", "Cd", "Cd", "Cd", "S", "S", "S", "S", "S", "S", "Cd", "Cd", "Cd", "Cd", "Cd", "Cd", "S", "S", "S", "S", "S", "S", "Cd", "Cd", "Cd", "Cd", "Cd", "Cd", "S", "S", "S", "S", "S", "S", "Zn", "Zn", "Zn", "Zn", "Au", "Au", "Au", "Zn", "Zn", "Zn", "Au", "Au", "Au", "Au", "Zn", "Zn", "Zn", "Zn", "Au", "Au", "Au", "Au", "Zn", "Zn", "Zn", "Zn", "Au", "Au", "Au", "Au", "Zn", "Zn", "Zn", "Zn", "Au", "Au", "Au", "Au", "Zn", "Zn", "Zn", "Zn", "Au", "Au", "Au", "Au"], "cartesian_positions_angstrom": [[-8.358, 4.868, -17.593], [-2.096, 5.376, -17.198], [-10.941, 5.911, -17.162], [-5.772, 5.931, -17.112], [-6.352, 1.091, -15.968], [-0.613, 0.38, -16.019], [-10.346, 1.107, -16.02], [-3.53, 0.437, -16.098], [-2.055, 2.663, -15.902], [-4.004, 4.599, -15.629], [-0.188, 4.596, -15.624], [-6.756, 3.896, -15.584], [-9.947, 3.91, -15.608], [-8.361, 6.386, -15.498], [-8.359, 2.037, -14.598], [-4.627, 2.348, -14.575], [-12.071, 2.35, -14.578], [-10.888, 6.216, -14.543], [-5.838, 6.179, -14.513], [-2.103, 6.051, -14.526], [-8.356, 2.397, -12.261], [-4.195, 2.397, -12.277], [-12.497, 2.397, -12.273], [-10.492, 6.056, -12.262], [-6.222, 6.053, -12.239], [-2.103, 6.058, -12.232], [-2.09, 3.614, -11.518], [-10.432, 3.628, -11.463], [-6.271, 3.614, -11.464], [-8.362, 7.226, -11.458], [-4.173, 0.037, -11.35], [-12.534, 0.035, -11.358], [-2.09, 3.611, -8.937], [-10.428, 3.618, -8.895], [-8.349, 7.218, -8.895], [-6.266, 3.615, -8.896], [-4.174, 0.008, -8.822], [-0.011, 0.008, -8.827], [-8.347, 2.406, -8.06], [-2.091, 5.996, -8.047], [-6.275, 6.014, -8.051], [-10.423, 6.016, -8.05], [-0.009, 2.436, -8.054], [-4.172, 2.438, -8.053], [-10.426, 6.019, -5.5], [-12.511, 2.408, -5.5], [-6.256, 6.019, -5.5], [-8.341, 2.408, -5.5], [-2.085, 6.019, -5.5], [-4.17, 2.408, -5.5], [-8.341, 0.0, -4.666], [-10.426, 3.612, -4.666], [-4.17, 0.0, -4.666], [-6.256, 3.612, -4.666], [0.0, 0.0, -4.666], [-2.085, 3.612, -4.666], [-8.341, 0.0, -2.112], [-10.426, 3.612, -2.112], [-4.17, 0.0, -2.112], [-6.256, 3.612, -2.112], [0.0, 0.0, -2.112], [-2.085, 3.612, -2.112], [-10.426, 6.019, -1.277], [-12.511, 2.408, -1.277], [-6.256, 6.019, -1.277], [-8.341, 2.408, -1.277], [-2.085, 6.019, -1.277], [-4.17, 2.408, -1.277], [-10.426, 6.019, 1.277], [-12.511, 2.408, 1.277], [-6.256, 6.019, 1.277], [-8.341, 2.408, 1.277], [-2.085, 6.019, 1.277], [-4.17, 2.408, 1.277], [-8.341, 0.0, 2.112], [-10.426, 3.612, 2.112], [-4.17, 0.0, 2.112], [-6.256, 3.612, 2.112], [0.0, 0.0, 2.112], [-2.085, 3.612, 2.112], [-8.341, 0.0, 4.666], [-10.426, 3.612, 4.666], [-4.17, 0.0, 4.666], [-6.256, 3.612, 4.666], [0.0, 0.0, 4.666], [-2.085, 3.612, 4.666], [-10.426, 6.019, 5.5], [-12.511, 2.408, 5.5], [-6.256, 6.019, 5.5], [-8.341, 2.408, 5.5], [-2.085, 6.019, 5.5], [-4.17, 2.408, 5.5], [-8.358, 2.404, 8.032], [-6.231, 6.016, 8.023], [-4.151, 2.453, 8.052], [-10.411, 6.042, 8.056], [-0.048, 2.396, 8.06], [-2.05, 5.998, 8.045], [-4.133, 0.022, 8.765], [-10.461, 3.604, 8.796], [-6.263, 3.595, 8.838], [-8.312, 0.012, 8.872], [-12.498, 0.005, 8.957], [-2.091, 3.62, 9.022], [-4.097, 0.034, 11.324], [-6.602, 3.814, 11.358], [-7.938, 7.043, 11.386], [-10.508, 3.67, 11.362], [-0.164, 7.021, 11.478], [-1.962, 3.83, 11.564], [-5.85, 5.928, 11.99], [-8.665, 4.918, 11.926], [-2.287, 6.139, 12.173], [-12.349, 4.786, 12.252], [-11.416, 0.918, 13.254], [-4.93, 1.268, 13.35], [-8.184, 1.174, 13.385], [-3.294, 3.337, 13.494], [-6.539, 3.428, 13.726], [-10.019, 3.154, 13.703], [-4.81, 5.37, 14.416], [-8.535, 5.183, 14.542], [-1.862, 5.286, 14.646], [-11.554, 5.211, 14.702], [-6.603, 7.192, 15.142], [-3.244, 0.247, 15.124], [-0.533, 0.228, 15.209], [-9.905, 0.166, 15.175], [-4.974, 2.452, 15.789], [-8.137, 2.454, 15.768], [-11.544, 2.36, 15.677], [-1.939, 2.445, 15.61], [-3.349, 4.417, 16.712], [-6.555, 4.609, 16.405], [-9.99, 4.313, 16.717], [-0.425, 4.283, 16.934], [-4.849, 6.564, 17.13], [-8.35, 6.468, 17.12], [-11.417, 6.574, 17.344], [-1.834, 6.5, 17.512], [-3.485, 1.511, 17.856], [-6.63, 1.331, 17.693], [-9.759, 1.517, 17.743], [-0.421, 1.652, 17.869], [-5.169, 3.62, 18.518], [-8.076, 3.628, 18.47], [-11.174, 3.489, 18.968], [-2.148, 3.516, 18.971], [-3.442, 5.711, 19.573], [-6.659, 5.409, 20.045], [-9.86, 5.684, 19.494], [-0.31, 5.62, 19.62], [-5.165, 0.377, 19.727], [-8.181, 0.39, 19.679], [-11.296, 0.691, 19.871], [-1.912, 0.701, 19.929]]}}, {"contact_face": "(111)", "contact_strains_percent": [-6.3, -6.3], "area_angstrom2": 45.2, "formula": "Au19Cd21S24Zn20", "electron_barrier_eV": 0.24, "hole_barrier_eV": 1.93, "interface_energy_J_per_m2": -0.13, "rough_electron_barrier_at_the_opposite_face_eV": 0.2, "k_mesh": [4, 4, 1], "largest_force_eV_per_angstrom": 0.063, "relaxation_settled": true, "thickest_mixed_layer_angstrom": 0.0, "contact_atoms": 39, "contact_atoms_over_3.6_angstrom_from_the_semiconductors": 29, "structure_from_the_learned_potential": {"lattice_angstrom": [[0.0, 7.223, 0.0], [-6.256, -3.612, 0.0], [1.944, 1.186, 40.172]], "species": ["Zn", "Zn", "Zn", "Au", "Au", "Au", "Au", "Au", "Zn", "Zn", "Zn", "S", "S", "S", "Cd", "Cd", "Cd", "S", "S", "S", "Cd", "Cd", "Cd", "S", "S", "S", "Cd", "Cd", "Cd", "S", "S", "S", "Cd", "Cd", "Cd", "S", "S", "S", "Cd", "Cd", "Cd", "S", "S", "S", "Cd", "Cd", "Cd", "S", "S", "S", "Cd", "Cd", "Cd", "S", "S", "S", "Zn", "Zn", "Zn", "Zn", "Zn", "Au", "Au", "Au", "Au", "Au", "Zn", "Zn", "Zn", "Au", "Au", "Au", "Zn", "Zn", "Zn", "Au", "Au", "Au", "Zn", "Zn", "Zn", "Au", "Au", "Au"], "cartesian_positions_angstrom": [[-0.087, 2.372, -17.357], [-4.211, 2.608, -17.38], [-1.948, 5.909, -17.38], [-0.019, 7.238, -15.924], [-2.094, 3.611, -15.925], [-2.728, 0.848, -15.61], [-5.63, 0.85, -15.614], [-4.174, -1.67, -15.616], [-0.426, 2.176, -14.539], [-4.184, 2.904, -14.549], [-1.675, 5.781, -14.549], [-4.178, 2.465, -12.266], [-0.05, 2.389, -12.258], [-2.048, 5.999, -12.265], [-4.175, 0.007, -11.553], [-0.007, 7.227, -11.336], [-2.094, 3.617, -11.336], [-4.175, 0.004, -8.978], [-2.09, 3.616, -8.826], [-0.004, 7.227, -8.826], [-2.121, -1.182, -8.034], [-4.176, 2.377, -8.034], [-6.231, -1.182, -8.035], [-6.256, -1.204, -5.5], [-2.085, 6.019, -5.5], [-4.17, 2.408, -5.5], [-4.17, 0.0, -4.666], [0.0, 0.0, -4.666], [-2.085, 3.612, -4.666], [-4.17, 0.0, -2.112], [0.0, 0.0, -2.112], [-2.085, 3.612, -2.112], [-6.256, -1.204, -1.277], [-2.085, 6.019, -1.277], [-4.17, 2.408, -1.277], [-6.256, -1.204, 1.277], [-2.085, 6.019, 1.277], [-4.17, 2.408, 1.277], [-4.17, 0.0, 2.112], [0.0, 0.0, 2.112], [-2.085, 3.612, 2.112], [-4.17, 0.0, 4.666], [0.0, 0.0, 4.666], [-2.085, 3.612, 4.666], [-6.256, -1.204, 5.5], [-2.085, 6.019, 5.5], [-4.17, 2.408, 5.5], [-4.162, 2.415, 8.059], [-0.013, 2.382, 8.068], [-2.07, 5.997, 8.078], [-4.169, -0.026, 8.778], [-6.236, 3.577, 8.878], [-2.088, 3.606, 8.881], [-4.374, 0.39, 11.314], [-0.153, 0.306, 11.444], [-1.912, 3.421, 11.462], [-2.279, 1.143, 11.86], [-6.013, -1.047, 12.211], [-0.132, 6.443, 13.519], [-2.858, 3.936, 13.54], [-3.974, 0.187, 13.725], [-5.052, -2.118, 14.524], [-1.698, 1.488, 14.554], [-0.246, 3.992, 14.581], [-2.245, 5.97, 15.031], [-4.35, 2.395, 15.062], [-2.408, 3.719, 16.459], [-4.238, 0.034, 16.493], [-0.14, -0.224, 16.435], [-0.242, 2.328, 17.088], [-2.234, -1.126, 17.854], [-4.249, 2.349, 17.87], [-4.501, -2.326, 18.394], [-0.164, 4.59, 18.388], [-2.053, 1.299, 18.721], [-2.329, 3.756, 19.619], [-4.307, -0.006, 19.631], [-0.066, -0.17, 19.618], [-0.304, 2.309, 20.476], [-2.214, -1.062, 20.836], [-4.182, 2.34, 20.831], [-4.403, -2.356, 21.42], [-0.137, 4.703, 21.42], [-2.16, 1.241, 22.011]]}, "structure_relaxed_in_r2scan": {"lattice_angstrom": [[0.0, 7.223, 0.0], [-6.256, -3.612, 0.0], [1.958, 1.162, 40.262]], "species": ["Zn", "Zn", "Zn", "Au", "Au", "Au", "Au", "Au", "Zn", "Zn", "Zn", "S", "S", "S", "Cd", "Cd", "Cd", "S", "S", "S", "Cd", "Cd", "Cd", "S", "S", "S", "Cd", "Cd", "Cd", "S", "S", "S", "Cd", "Cd", "Cd", "S", "S", "S", "Cd", "Cd", "Cd", "S", "S", "S", "Cd", "Cd", "Cd", "S", "S", "S", "Cd", "Cd", "Cd", "S", "S", "S", "Zn", "Zn", "Zn", "Zn", "Zn", "Au", "Au", "Au", "Au", "Au", "Zn", "Zn", "Zn", "Au", "Au", "Au", "Zn", "Zn", "Zn", "Au", "Au", "Au", "Zn", "Zn", "Zn", "Au", "Au", "Au"], "cartesian_positions_angstrom": [[-0.128, 2.348, -17.349], [-4.199, 2.618, -17.401], [-1.888, 5.892, -17.355], [0.011, 7.243, -15.962], [-2.121, 3.603, -15.958], [-2.699, 0.844, -15.593], [-5.676, 0.865, -15.544], [-4.17, -1.659, -15.566], [-0.45, 2.185, -14.531], [-4.194, 2.906, -14.528], [-1.664, 5.781, -14.532], [-4.17, 2.463, -12.25], [-0.054, 2.365, -12.248], [-2.026, 5.978, -12.247], [-4.169, -0.009, -11.624], [0.0, 7.216, -11.347], [-2.084, 3.603, -11.35], [-4.17, -0.002, -9.0], [-2.085, 3.609, -8.819], [0.001, 7.22, -8.817], [-2.124, -1.184, -8.055], [-4.17, 2.361, -8.055], [-6.218, -1.183, -8.055], [-6.256, -1.204, -5.5], [-2.085, 6.019, -5.5], [-4.17, 2.408, -5.5], [-4.17, 0.0, -4.666], [0.0, 0.0, -4.666], [-2.085, 3.612, -4.666], [-4.17, 0.0, -2.112], [0.0, 0.0, -2.112], [-2.085, 3.612, -2.112], [-6.256, -1.204, -1.277], [-2.085, 6.019, -1.277], [-4.17, 2.408, -1.277], [-6.256, -1.204, 1.277], [-2.085, 6.019, 1.277], [-4.17, 2.408, 1.277], [-4.17, 0.0, 2.112], [0.0, 0.0, 2.112], [-2.085, 3.612, 2.112], [-4.17, 0.0, 4.666], [0.0, 0.0, 4.666], [-2.085, 3.612, 4.666], [-6.256, -1.204, 5.5], [-2.085, 6.019, 5.5], [-4.17, 2.408, 5.5], [-4.17, 2.403, 8.034], [-0.016, 2.379, 8.042], [-2.07, 5.993, 8.049], [-4.166, -0.04, 8.8], [-6.237, 3.571, 8.902], [-2.096, 3.599, 8.891], [-4.382, 0.371, 11.3], [-0.189, 0.332, 11.422], [-1.948, 3.429, 11.438], [-2.311, 1.162, 11.903], [-6.062, -1.019, 12.248], [-0.088, 6.464, 13.481], [-2.847, 3.966, 13.519], [-3.978, 0.177, 13.718], [-5.035, -2.127, 14.479], [-1.715, 1.519, 14.547], [-0.24, 4.032, 14.539], [-2.218, 5.993, 15.034], [-4.37, 2.416, 15.091], [-2.451, 3.722, 16.419], [-4.184, 0.087, 16.459], [-0.148, -0.227, 16.473], [-0.226, 2.374, 16.974], [-2.286, -1.157, 17.839], [-4.256, 2.372, 17.896], [-4.55, -2.308, 18.42], [-0.166, 4.57, 18.395], [-2.021, 1.313, 18.676], [-2.295, 3.752, 19.665], [-4.32, -0.024, 19.657], [-0.075, -0.184, 19.621], [-0.318, 2.259, 20.576], [-2.202, -1.036, 20.866], [-4.115, 2.294, 20.843], [-4.36, -2.407, 21.479], [-0.098, 4.713, 21.483], [-2.152, 1.19, 22.221]]}}], "notes_on_the_results": {"notes": ["in cells 1, 2, 3 and 4 the two interfaces together are rich in the semiconductor's anions, as the search could choose among a face's endings and add atoms; a real contact with fewer to draw on could have another barrier", "the chemical potentials given are in the middle of the range that the two crystals allow; the search could add or remove atoms at those, as if from a reservoir, and the interface energy includes what that gained; had the two crystals been their only source, with pure elements left over, the same cells would give about 0.7 J/m², or less if those elements reacted in turn", "at electron barriers under 0.18 eV the Fermi level is inside r²SCAN's own conduction band, whose electrons may hold the barrier up", "the calculated gap is 0.2 to 0.4 eV narrower than the measured one"]}, "run_times": ["structure search with the learned potential PET-MAD, 4 runs (84 to 199 atoms): 709 to 1,196 s each on 16 vCPUs (AMD EPYC).", "r²SCAN relaxation in our DFT code (199 atoms): 190 s on 60 vCPUs (AMD EPYC).", "r²SCAN single point in our DFT code (199 atoms): 429 s on 60 vCPUs (AMD EPYC).", "r²SCAN relaxation in our DFT code, 3 runs (84 to 174 atoms): 84 to 376 s each on 16 vCPUs (AMD EPYC, Intel Xeon).", "r²SCAN single point in our DFT code (174 atoms): 206 s on 60 vCPUs (AMD EPYC).", "r²SCAN single point in our DFT code, 2 runs (84 to 156 atoms): 73 to 317 s each on 16 vCPUs (AMD EPYC, Intel Xeon)."]}